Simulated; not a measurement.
{"formula": "TiOs", "space_group": "Pm-3m", "property": "relaxed structure and ground state", "method": {"name": "PBE", "program": "dft", "in_general": "The crystal is relaxed with density functional theory in a plane-wave PAW code, using PBE, a GGA functional, with spin. DFT starts from a learned potential's guess (PET-MAD or PET-OMat) where that lies near the starting structure, and from the starting structure too where the guess goes far. A few collinear magnetic orders are tried wherever a moment survives, and the relaxation keeps the starting symmetry unless such an order lowers it. All this is at 0 K, for perfectly ordered crystals, without zero-point energy, spin–orbit coupling, a Hubbard U or long-range dispersion forces."}, "structure": {"cell": {"a": 3.094}, "sites": [["Ti", "1a", 0, 0, 0], ["Os", "1b", 0.5, 0.5, 0.5]], "relaxed_in": "PBE", "starting_structure": "a measured one from the Crystallography Open Database", "before_relaxation": {"space_group": "Pm-3m", "cell": {"a": 3.08}, "sites": [["Ti", "1a", 0, 0, 0], ["Os", "1b", 0.5, 0.5, 0.5]]}}, "values": {"volume_Å3_per_atom": 14.81, "density_g_per_cm3": 13.35, "formation_energy_eV_per_atom": -0.703, "band_gap_eV": 0.0, "magnetic_order": "none"}, "measured": ["Measured at an unlisted temperature: a = 3.080 Å (Russian Metallurgy, page 147, 1971; COD 1537945). The relaxed volume is 1.4% larger."], "notes_on_the_results": {"notes": ["Relaxed TiOs: space group Pm-3m, 2 atoms in the primitive cell, 14.81 Å³ per atom, 13.35 g/cm³", "Neighbours: Ti has 8 Os at 2.68 Å and 6 Ti at 3.09 Å. Os has 8 Ti at 2.68 Å and 6 Os at 3.09 Å.", "Formation energy: −0.703 eV per atom, from hcp Ti (space group P6_3/mmc) and hcp Os (space group P6_3/mmc).", "Magnetism: no moments. No lower state came from starting with parallel spins.", "Band gap (PBE): none, so it is a metal. Its electrons could fill whole bands, but these overlap the next by at least 1.35 eV. The density of states at the Fermi level, averaged over about 0.1 eV, is 0.19 per eV per atom."]}, "run_times": {"this_calculation": ["PBE single point, 4 runs (2 atoms): from 4 s (2,048 k-points, light settings) to 6 s (2,048 k-points, spin-polarised, light settings) on 4 vCPUs (Intel Xeon), summing to 20 s.", "PBE relaxation, 2 runs (2 atoms): 7 s (3,456 k-points, 5 steps) and 7 s (6,750 k-points, 4 steps) on 4 vCPUs (Intel Xeon).", "PBE single point with band energies (2 atoms, 1,458 k-points, bands at 231 k-points): 10 s on 4 vCPUs (Intel Xeon).", "Together these used 2.9 vCPU-minutes."]}}